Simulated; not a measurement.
{"formula": "BaBAsO5", "space_group": "P3_121", "property": "Seebeck coefficient against doping and temperature", "of": {"carriers": "holes"}, "method": {"name": "Boltzmann equation at a constant relaxation time, on HSE06's bands with spin–orbit coupling, as our own script fitted them to its levels and r²SCAN's", "program": "The DFT code and BoltzTraP2 26.3.1"}, "notes": ["BoltzTraP2 interpolated the bands from 80 k-points that symmetry leaves distinct, and misses further points near the edges by about 1 meV.", "Each mass is that of one parabolic band with as many holes and the same conductivity or Seebeck coefficient.", "While one sign of carrier conducts, the coefficient depends on how the relaxation time changes with energy, and not on its length. The second set of values has scattering in proportion to the density of states, which in doped crystals missed measurements by more, nearly always falling short, and sometimes had the wrong sign.", "The highest power factor is sought among the dopings of 10¹⁷ to 10²¹ per cm³ that give the coefficient the carriers' own sign, and leave the Fermi level within 0.5 eV of the gap.", "Doping only moves the Fermi level in the static crystal's bands, which is crude at 10²¹ per cm³. Phonon drag and polarons are left out, and whether the crystal can be so doped or so heated isn't calculated.", "The remaining notes are on the crystal's structure and ground state.", "The gap in r²SCAN is typically 20 to 30% too narrow, by our tests."], "caution": "Some of these results are doubtful; see the notes after them.", "structure": {"cell": {"a": 7.32, "c": 7.122}, "sites": [["Ba", "3a", 0.3905, 0, "1/3"], ["B", "3a", 0.9037, 0, "1/3"], ["As", "3b", 0.3951, 0, "5/6"], ["O", "3b", 0.9715, 0, "5/6"], ["O", "6c", 0.1438, 0.3225, 0.023], ["O", "6c", 0.1508, 0.5845, 0.3151]], "relaxed_in": "r²SCAN", "starting_structure": "a measured one from the Crystallography Open Database"}, "values": {"net_doping_per_cm3": [1e+18, 1e+19, 1e+20, 1e+21], "seebeck_coefficient_microvolt_per_K": {"300 K": [687, 488, 291, 86], "600 K": [724, 525, 326, 116], "900 K": [738, 540, 340, 130]}, "seebeck_coefficient_with_scattering_by_density_of_states_microvolt_per_K": {"300 K": [672, 475, 288, 115], "600 K": [743, 545, 346, 139], "900 K": [756, 557, 358, 146]}, "seebeck_coefficient_by_axis_microvolt_per_K": {"a": {"300 K": [588, 389, 190, -10], "600 K": [637, 439, 239, 31], "900 K": [676, 478, 280, 95]}, "c": {"300 K": [690, 492, 294, 87], "600 K": [725, 527, 327, 117], "900 K": [739, 540, 341, 130]}}, "conductivity_over_relaxation_time_1e18_per_ohm_m_s": {"300 K": [0.015, 0.15, 1.5, 14], "600 K": [0.014, 0.14, 1.4, 13], "900 K": [0.013, 0.13, 1.3, 12]}, "conductivity_over_relaxation_time_by_axis_1e18_per_ohm_m_s": {"a": {"300 K": [0.00074, 0.0073, 0.064, 0.19], "600 K": [0.00032, 0.0032, 0.03, 0.14], "900 K": [0.00021, 0.0021, 0.02, 0.12]}, "c": {"300 K": [0.043, 0.43, 4.3, 41], "600 K": [0.041, 0.41, 4.0, 38], "900 K": [0.038, 0.38, 3.7, 35]}}, "fermi_level_below_the_valence_band_top_eV": {"300 K": [-0.14, -0.08, -0.02, 0.07], "600 K": [-0.33, -0.21, -0.09, 0.07], "900 K": [-0.53, -0.35, -0.17, 0.05]}, "conductivity_mass_in_electron_masses": {"300 K": [1.9, 1.9, 1.9, 2.0], "600 K": [2.0, 2.0, 2.1, 2.2], "900 K": [2.2, 2.2, 2.2, 2.4]}, "seebeck_mass_in_electron_masses": {"300 K": [4.5, 4.5, 4.4, 3.0], "600 K": [3.0, 3.0, 2.9, 2.2], "900 K": [2.2, 2.2, 2.2, 1.7]}, "highest_power_factor_over_relaxation_time_1e10_W_per_m_K2_s": {"300 K": 17, "600 K": 22, "900 K": 24}, "doping_at_that_power_factor_per_cm3": {"300 K": 4e+20, "600 K": 5e+20, "900 K": 5e+20}, "seebeck_coefficient_at_that_power_factor_microvolt_per_K": {"300 K": 181, "600 K": 189, "900 K": 192}, "gap_of_these_bands_eV": 5.82}, "ground_state": {"method": "r²SCAN", "program": "dft", "energy_above_hull_meV_per_atom": 0, "magnetic_order": "none"}, "notes_on_the_results": {"notes": ["The bands are r²SCAN's, corrected by a fit to HSE06's own levels at 34 k-points. Near the edges the fit misses a point that is left out of it by about 1 meV, on average.", "The bands have a gap of 5.82 eV, against a gap of 4.58 eV in r²SCAN with spin–orbit coupling.", "Within 0.3 eV of their top, the valence bands have maxima at Γ (one valley).", "The values without an axis are for grains of all orientations side by side. It can conduct under 5% as well in the plane of a and b as it does at best, so the coefficient there is of little use.", "The remaining notes are on the crystal's structure and ground state.", "The crystal's relaxation began in space group P3_1 with 24 atoms in the primitive cell, and ended within 0.03 Å of the higher symmetry of space group P3_121."], "on_the_method": {"known_error": "In our only tests with gaps over 1 eV in r²SCAN, on three oxides and TiCoSb, whose gaps reach 2.2 eV, it fell short of all 14 measured coefficients, typically by a third."}}, "run_times": {"this_property": ["r²SCAN+SOC single point with band energies, 3 runs (24 atoms, 4×4×4 k-mesh): from 43 s (bands at 4 k-points) to 2.3 min (bands at 84 k-points) on 16 vCPUs (AMD EPYC), summing to 4.4 min.", "Gaussian-process model of a hybrid's correction to the bands, 3 runs: 1 s each on 4 vCPUs (AMD EPYC), summing to 3 s.", "HSE06+SOC single point with band energies, 3 runs (24 atoms, 12 k-points, light settings): from 2.3 min to 4.0 min (both of those: bands at 9 k-points) on 32 vCPUs (AMD EPYC), summing to 10 min.", "BoltzTraP2, band interpolation and Boltzmann transport (24 atoms, 22 bands, 80 irreducible k-points): 4 s on 4 vCPUs (AMD EPYC).", "BoltzTraP2, band interpolation and search for valleys (24 atoms, 22 bands, 80 irreducible k-points): 2 s on 4 vCPUs (AMD EPYC).", "Together these used 6.5 vCPU-hours."]}}